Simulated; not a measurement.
{"formula": "CoFeP4O12", "space_group": "C2/c", "property": "magnetic ground state among collinear orders", "method": {"name": "r²SCAN+U (U = 2.3 eV on Co and 2.5 eV on Fe)", "program": "dft", "known_error": "On oxides and halides with a U in our tests, it told rightly whether a magnet has a net moment or is an antiferromagnet in 158 of 184, missed measured ordered moments by 0.3 μB on average, and gave an order to 10 of 11 that really have none. Its competing phases and elements may have used one too. Put on one zero, their energies agreed within 0.13 meV per atom in nine of ten, but about one magnetic run in fifty ended in another state."}, "notes": ["The moments are spins alone, and a site's is that within a sphere whose radius is about 0.4 of its atom's shortest bond.", "A label such as O2 counts that element's sites, in the structure's order.", "In our tests on oxides, the gap in r²SCAN with a U missed measured ones by 0.5 eV on average, and was about as often too wide as too narrow."], "caution": "Some of these results are doubtful; see the notes after them.", "values": {"magnetic_order": "antiferromagnetic", "kind_of_order_is_decided_in_this_method": true, "net_moment_μB_per_formula_unit": 0.0, "site_moments_μB": {"Co": [2.63, -2.63], "Fe": [3.48, -3.48], "O2": [0.04, -0.04], "O5": [0.03, -0.03]}, "list_of_orders": [{"order": "the ground state's order (spins opposed in none of the Co–Fe pairs at 3.27 Å, all of the Fe–Fe pairs at 5.06 Å and none of the Co–Co pairs at 5.63 Å)", "energy_meV_per_magnetic_atom": -1.4}, {"order": "parallel spins", "energy_meV_per_magnetic_atom": 0}, {"order": "spins opposed in half of the Co–Fe pairs at 3.27 Å, all of the Fe–Fe pairs at 5.06 Å and all of the Co–Co pairs at 5.63 Å", "energy_meV_per_magnetic_atom": 0.3}, {"order": "spins opposed in all of the Co–Fe pairs at 3.27 Å, all of the Fe–Fe pairs at 5.06 Å and none of the Co–Co pairs at 5.63 Å", "energy_meV_per_magnetic_atom": 2.1}, {"order": "Co opposed to Fe (spins opposed in all of the Co–Fe pairs at 3.27 Å, none of the Fe–Fe pairs at 5.06 Å and none of the Co–Co pairs at 5.63 Å)", "energy_meV_per_magnetic_atom": 2.8}]}, "structure": {"cell": {"a": 11.861, "b": 8.359, "c": 9.96, "beta": 118.56}, "sites": [["Co", "4c", 0.25, 0.25, 0], ["Fe", "4e", 0, 0.5524, 0.25], ["P", "8f", 0.01, 0.2348, 0.4773], ["P", "8f", 0.195, 0.0065, 0.6968], ["O", "8f", 0.0344, 0.3757, 0.4069], ["O", "8f", 0.0482, 0.2561, 0.918], ["O", "8f", 0.0756, 0.1093, 0.1538], ["O", "8f", 0.142, 0.1399, 0.5658], ["O", "8f", 0.2044, 0.4168, 0.824], ["O", "8f", 0.2322, 0.0761, 0.8479]], "relaxed_in": "r²SCAN+U (U = 2.3 eV on Co and 2.5 eV on Fe)", "starting_structure": "a guess, made by putting other elements into another crystal's structure, and relaxing or resizing it with learned potentials"}, "ground_state": {"method": "r²SCAN+U", "program": "dft", "energy_above_hull_meV_per_atom": 0}, "notes_on_the_results": {"notes": ["By their coarse meshes of k-points, the list's energies can be several meV off.", "Spins are parallel out to 3.27 Å, and opposed in all of the Fe–Fe pairs at 5.06 Å and in all of the Co–Fe pairs at 5.33 Å. The spins form alternating (1 0 −1) layers, 4.6 Å apart.", "This is the lowest state found from ten collinear starts. The list's distances and energies, per Co or Fe atom, are from rougher runs with fewer k-points, on the structure relaxed from parallel spins. With the full k-points, and relaxed only where that promised a gain, this state lies 1.4 meV per Co or Fe atom below parallel spins. Relaxing this order promised next to no gain, so its structure is the one to which the parallel start relaxed. The list leaves out further states, from +0.4 up.", "The electrons with a U may settle in several states, and this is the lowest that a search found in this cell."]}}